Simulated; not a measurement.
{"formula": "Mg6RhIr", "space_group": "Pmm2", "property": "Bader charges", "method": {"name": "r²SCAN, with Bader's analysis of the density", "program": "our DFT code", "known_error": "In our tests on over 100 crystals, our DFT code's and VASP's mean charges of an element differed by 0.01 e in the median, and by about 0.3 e at most, in perchlorates, where our DFT code's match a calculation with all the electrons."}, "notes": ["A Bader charge is not an oxidation state: in a salt it's usually smaller, and in an alloy it also counts how the atoms share the space.", "Our own script averages the atoms' charges, and gives any maximum of the density on a bond between two like atoms of a non-metal or metalloid to those atoms.", "Electrons between the atoms, as in an electride, count as an atom's unless the density has a maximum there.", "The values leave out spin–orbit coupling."], "values": {"mean_charges_e": {"Mg": 1.48, "Rh": -4.19, "Ir": -4.68}, "mean_basin_volumes_Å3": {"Mg": 6.6, "Rh": 47.5, "Ir": 50.6}}, "structure": {"cell": {"a": 4.635, "b": 5.813, "c": 5.099}, "sites": [["Mg", "1a", 0, 0, 0], ["Mg", "1d", 0.5, 0.5, 0.2645], ["Mg", "2g", 0, 0.2502, 0.4616], ["Mg", "2h", 0.5, 0.2469, 0.7986], ["Rh", "1b", 0, 0.5, 0.9454], ["Ir", "1c", 0.5, 0, 0.3109]], "relaxed_in": "r²SCAN", "starting_structure": "a calculated one from the Open Quantum Materials Database"}, "ground_state": {"method": "r²SCAN", "program": "our DFT code", "energy_above_hull_meV_per_atom": 39, "magnetic_order": "none"}, "run_times": {"this_property": ["Our DFT code, r²SCAN single point with Bader charges (8 atoms, 672 k-points): 33 s on 4 vCPUs (AMD EPYC)."]}}